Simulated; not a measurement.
{"formula": "Ti2TaRh3", "space_group": "P2/m", "property": "orbital make-up of the electronic states", "method": {"name": "r²SCAN, with Löwdin's projections of the states", "program": "our DFT code", "known_error": "In our tests on 61 crystals, our DFT code and VASP agreed within 0.05 eV on a centre and 1 point on a share nine times in ten, but another choice of orbitals often changes a share by 10 to 60% of itself, and typically moves a centre by 0.1 eV, or by 0.3 for an early metal's d and 0.7 for a metal's p."}, "notes": ["Our DFT code projects the states on free atoms' orbitals, made orthogonal by Löwdin's method, and our own script averages over energy, so counts and shares are approximate.", "A shell's centre is the mean energy of the middle 80% of its filled states, over all its element's atoms, and its marks are the means around their 10% and 90% points. Its count includes its share of the bonds, so a formally empty shell has one too.", "Energies are from the Fermi level, and states are counted down to −12 eV, or −17 for Ti 3d and Ta 5d. A shell may have gaps between its marks, so its centre is a mean and needn't be a level. Weight in a distant band can pull a mark far out, and the centre too.", "Densities of states are of both spins, and are converged to about 5%, except beside narrow peaks and in dips. Those at the Fermi level are averaged over about 0.1 eV, so beside a steep edge they take in its tail.", "The rest of the states lies in shells that aren't named, such as most elements' outer s, or in no orbital, as between the atoms. Most metals' empty p shells aren't projected on, so their neighbours' counts and shares take in part of that weight.", "These states are calculated without spin–orbit coupling, which would split Ta 5d."], "caution": "The crystal's structure or ground state is in some doubt; see the notes after the results.", "structure": {"cell": {"a": 4.597, "b": 2.931, "c": 6.779, "beta": 99.05}, "sites": [["Ti", "2m", 0.302, 0, 0.6733], ["Ta", "1a", 0, 0, 0], ["Rh", "1e", 0.5, 0.5, 0], ["Rh", "2n", 0.2116, 0.5, 0.3492]], "relaxed_in": "r²SCAN", "starting_structure": "a calculated one from the Alexandria database"}, "values": {"filled_shells": {"Ti 3d": {"electrons_per_atom": 2.7, "centre_eV": -2.49, "lower_mark_eV": -4.8, "upper_mark_eV": -0.3}, "Ta 5d": {"electrons_per_atom": 3.9, "centre_eV": -2.73, "lower_mark_eV": -5.1, "upper_mark_eV": -0.3}, "Rh 4d": {"electrons_per_atom": 8.3, "centre_eV": -3.35, "lower_mark_eV": -4.9, "upper_mark_eV": -1.6}}, "states_at_the_fermi_level_per_eV_per_atom": 0.87, "mean_states_per_eV_per_atom_in_ranges_from_the_fermi_level": {"−1.5 to 0 eV": 0.67, "−0.3 to 0 eV": 0.84, "0 to 0.3 eV": 0.97, "0 to 1.5 eV": 1.15}, "shares_at_the_fermi_level_percent": {"Ti 3d": 39, "Rh 4d": 25, "Ta 5d": 25, "the rest": 11}, "states_at_the_fermi_level_per_eV_per_atom_of_its_element": {"Ti 3d": 1.01, "Ta 5d": 1.32, "Rh 4d": 0.44}}, "ground_state": {"method": "r²SCAN", "program": "our DFT code", "energy_above_hull_meV_per_atom": 56, "magnetic_order": "antiferromagnetic"}, "notes_on_the_results": {"notes": ["Within 1.5 eV of the Fermi level the density of states, per eV and atom and averaged over about 0.1 eV, is highest (1.65) at +1.45 eV. Within 1.5 eV of the Fermi level it is lowest (0.57) at −0.80 eV.", "The remaining notes are on the crystal's structure and ground state.", "The crystal's relaxation began in space group Cmmm with 6 atoms in the primitive cell, and didn't keep that symmetry.", "Only some starts reach its moments, and DFT often gives such a metal moments that the real one lacks, so this one's may not be real."]}, "run_times": {"this_property": ["Our DFT code, r²SCAN single point with density of states (12 atoms, 288 k-points, 1,760-point k-mesh for the density of states, spin-polarised): 1.9 min on 16 vCPUs (Intel Xeon)."]}}